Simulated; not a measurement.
{"series": "Wet etching by water, with 3 further water molecules: SiF–OSi(OH)₃, with F or OSi(OH)₃ on the centre", "what_changes": "the number of OSi(OH)₃ groups on the centre", "about": "These values are gathered from the members' own records, and the series may have further members that aren't given here. A pair of members is compared in the methods that have both. The methods disagree on it if two put it in opposite orders, each by more than any stated margin, and it's otherwise too close to tell if one is within that margin. Signs are counted likewise. A percentage is null where the mean size is within the margin. Agreement between methods doesn't show that they're right.", "quantities": [{"quantity": "the free-energy barrier at 25 °C, in kJ/mol, as the largest rise from the separate reactants, their complex or an intermediate", "methods_and_checks": ["Each cluster is a free molecule, whose name gives the bond that breaks after a dash, or as atoms 1 and 2 of its SMILES, and one step's rate isn't a film's etch rate. The functionals' values are def2-TZVPD single points by PySCF 2.15.1, in SMD water unless another continuum is named, on B3LYP-D4's structures, which a learned potential proposed, and with B3LYP-D4's vibrations. Any CCSD(T) is Psi4 1.11's DLPNO, with MP2's correction to the basis limit and ωB97M-V's solvation. The separate reactants are the cluster alone, and the etchant with its waters, each at 1 mol/L but for water, which is pure. Every method's barrier is along the path whose top is the lowest found by ωB97M-V, though it may start from a minimum beside that path, and every method's highest free energy is on that same path, which needn't be the lowest by the other methods. These calculations missed their check against measurements. ωB97M-V's barriers are 13 kJ/mol (17%) off on average for molecules in water, and order 49 of 53 clearly different pairs rightly, but its differences are about as far off as the measured ones are large. Against films' etch rates it's 27 kJ/mol (30%) off for Si, Ge and their compounds, and 44 (54%) too low for metals' oxides. It orders only 24 of 35 clear pairs of films rightly, and wrongly makes nitride faster than silica in dilute HF, and Ge slower than Si in H₂O₂."], "members": [{"member": "SiF₃–OSi(OH)₃", "note": "Associative.", "ωB97M-V": 27.2, "PBE0-D3(BJ)": 28.9, "r²SCAN-D4": 22.9, "LC-ωPBE-D3(BJ)": 29.9, "CCSD(T)": 42.0, "ωB97M-V in C-PCM": 38.0}, {"member": "Si(OSi(OH)₃)F₂–OSi(OH)₃", "note": "Associative.", "ωB97M-V": 38.6, "PBE0-D3(BJ)": 43.9, "r²SCAN-D4": 36.8, "LC-ωPBE-D3(BJ)": 38.0, "ωB97M-V in C-PCM": 47.7}, {"member": "Si(OSi(OH)₃)₂F–OSi(OH)₃", "note": "Associative.", "ωB97M-V": 59.7, "PBE0-D3(BJ)": 70.8, "r²SCAN-D4": 63.2, "LC-ωPBE-D3(BJ)": 59.2, "ωB97M-V in C-PCM": 64.5}], "agreement": {"margin": 4.0, "all methods": {"on_each_member's_sign": {"agree": 3, "disagree": 0}, "on_each_pair's_order": {"agree": 3, "disagree": 0}}, "PBE0-D3(BJ) against ωB97M-V": {"on_each_member's_sign": {"agree": 3, "disagree": 0}, "on_each_pair's_order": {"agree": 3, "disagree": 0}, "mean_difference": 6.03, "mean_absolute_difference_as_percent_of_the_mean_size": 14.4, "mean_absolute_difference_in_changes_between_members_as_percent_of_their_mean_size": 28.9}, "r²SCAN-D4 against ωB97M-V": {"on_each_member's_sign": {"agree": 3, "disagree": 0}, "on_each_pair's_order": {"agree": 3, "disagree": 0}, "mean_difference": -0.867, "mean_absolute_difference_as_percent_of_the_mean_size": 7.6, "mean_absolute_difference_in_changes_between_members_as_percent_of_their_mean_size": 24.0}, "LC-ωPBE-D3(BJ) against ωB97M-V": {"on_each_member's_sign": {"agree": 3, "disagree": 0}, "on_each_pair's_order": {"agree": 3, "disagree": 0}, "mean_difference": 0.533, "mean_absolute_difference_as_percent_of_the_mean_size": 3.0, "mean_absolute_difference_in_changes_between_members_as_percent_of_their_mean_size": 10.2}, "ωB97M-V in C-PCM against ωB97M-V": {"on_each_member's_sign": {"agree": 3, "disagree": 0}, "on_each_pair's_order": {"agree": 3, "disagree": 0}, "mean_difference": 8.23, "mean_absolute_difference_as_percent_of_the_mean_size": 19.7, "mean_absolute_difference_in_changes_between_members_as_percent_of_their_mean_size": 18.5}}}, {"quantity": "the path's highest free energy above the separate reactants at 25 °C, in kJ/mol", "methods_and_checks": ["Each cluster is a free molecule, whose name gives the bond that breaks after a dash, or as atoms 1 and 2 of its SMILES, and one step's rate isn't a film's etch rate. The functionals' values are def2-TZVPD single points by PySCF 2.15.1, in SMD water unless another continuum is named, on B3LYP-D4's structures, which a learned potential proposed, and with B3LYP-D4's vibrations. Any CCSD(T) is Psi4 1.11's DLPNO, with MP2's correction to the basis limit and ωB97M-V's solvation. The separate reactants are the cluster alone, and the etchant with its waters, each at 1 mol/L but for water, which is pure. Every method's barrier is along the path whose top is the lowest found by ωB97M-V, though it may start from a minimum beside that path, and every method's highest free energy is on that same path, which needn't be the lowest by the other methods. These calculations missed their check against measurements. ωB97M-V's barriers are 13 kJ/mol (17%) off on average for molecules in water, and order 49 of 53 clearly different pairs rightly, but its differences are about as far off as the measured ones are large. Against films' etch rates it's 27 kJ/mol (30%) off for Si, Ge and their compounds, and 44 (54%) too low for metals' oxides. It orders only 24 of 35 clear pairs of films rightly, and wrongly makes nitride faster than silica in dilute HF, and Ge slower than Si in H₂O₂."], "members": [{"member": "SiF₃–OSi(OH)₃", "ωB97M-V": 27.2, "PBE0-D3(BJ)": 28.9, "r²SCAN-D4": 20.9, "LC-ωPBE-D3(BJ)": 29.9, "CCSD(T)": 42.0, "ωB97M-V in C-PCM": 38.0}, {"member": "Si(OSi(OH)₃)F₂–OSi(OH)₃", "ωB97M-V": 38.6, "PBE0-D3(BJ)": 35.3, "r²SCAN-D4": 27.5, "LC-ωPBE-D3(BJ)": 36.8, "ωB97M-V in C-PCM": 47.7}, {"member": "Si(OSi(OH)₃)₂F–OSi(OH)₃", "ωB97M-V": 55.9, "PBE0-D3(BJ)": 56.8, "r²SCAN-D4": 47.1, "LC-ωPBE-D3(BJ)": 54.0, "ωB97M-V in C-PCM": 63.7}], "agreement": {"margin": 4.0, "all methods": {"on_each_member's_sign": {"agree": 3, "disagree": 0}, "on_each_pair's_order": {"agree": 3, "disagree": 0}}, "PBE0-D3(BJ) against ωB97M-V": {"on_each_member's_sign": {"agree": 3, "disagree": 0}, "on_each_pair's_order": {"agree": 3, "disagree": 0}, "mean_difference": -0.233, "mean_absolute_difference_as_percent_of_the_mean_size": 4.8, "mean_absolute_difference_in_changes_between_members_as_percent_of_their_mean_size": 17.4}, "r²SCAN-D4 against ωB97M-V": {"on_each_member's_sign": {"agree": 3, "disagree": 0}, "on_each_pair's_order": {"agree": 3, "disagree": 0}, "mean_difference": -8.73, "mean_absolute_difference_as_percent_of_the_mean_size": 21.5, "mean_absolute_difference_in_changes_between_members_as_percent_of_their_mean_size": 16.7}, "LC-ωPBE-D3(BJ) against ωB97M-V": {"on_each_member's_sign": {"agree": 3, "disagree": 0}, "on_each_pair's_order": {"agree": 3, "disagree": 0}, "mean_difference": -0.333, "mean_absolute_difference_as_percent_of_the_mean_size": 5.3, "mean_absolute_difference_in_changes_between_members_as_percent_of_their_mean_size": 16.0}, "ωB97M-V in C-PCM against ωB97M-V": {"on_each_member's_sign": {"agree": 3, "disagree": 0}, "on_each_pair's_order": {"agree": 3, "disagree": 0}, "mean_difference": 9.23, "mean_absolute_difference_as_percent_of_the_mean_size": 22.8, "mean_absolute_difference_in_changes_between_members_as_percent_of_their_mean_size": 10.5}}}, {"quantity": "the free energy of the whole reaction with the neutral reagent, between separate molecules with no explicit water at 25 °C, in kJ/mol", "methods_and_checks": ["Each cluster is a free molecule, whose name gives the bond that breaks after a dash, or as atoms 1 and 2 of its SMILES, and one step's rate isn't a film's etch rate. The functionals' values are def2-TZVPD single points by PySCF 2.15.1, in SMD water unless another continuum is named, on B3LYP-D4's structures, which a learned potential proposed, and with B3LYP-D4's vibrations. Any CCSD(T) is Psi4 1.11's DLPNO, with MP2's correction to the basis limit and ωB97M-V's solvation. The separate reactants are the cluster alone, and the etchant with its waters, each at 1 mol/L but for water, which is pure.", "Against eight measured equilibria, ωB97M-V's net reactions are 28 kJ/mol (109%) too favourable for the four in which HF replaces a borate's OH, and 6 (47%) off on average for the rest."], "members": [{"member": "SiF₃–OSi(OH)₃", "ωB97M-V": -0.7, "PBE0-D3(BJ)": -0.2, "r²SCAN-D4": -0.9, "LC-ωPBE-D3(BJ)": 1.0, "CCSD(T)": 1.4, "ωB97M-V in C-PCM": 0.6}, {"member": "Si(OSi(OH)₃)F₂–OSi(OH)₃", "ωB97M-V": 4.5, "PBE0-D3(BJ)": 7.0, "r²SCAN-D4": 6.2, "LC-ωPBE-D3(BJ)": 6.0, "CCSD(T)": 5.0, "ωB97M-V in C-PCM": 6.7}, {"member": "Si(OSi(OH)₃)₂F–OSi(OH)₃", "ωB97M-V": 7.4, "PBE0-D3(BJ)": 12.2, "r²SCAN-D4": 10.0, "LC-ωPBE-D3(BJ)": 10.5, "CCSD(T)": 10.1, "ωB97M-V in C-PCM": 10.3}], "agreement": {"margin": 4.0, "all methods": {"on_each_member's_sign": {"agree": 2, "disagree": 0, "too_close_to_tell": 1}, "on_each_pair's_order": {"agree": 1, "disagree": 0, "too_close_to_tell": 2}}, "PBE0-D3(BJ) against ωB97M-V": {"on_each_member's_sign": {"agree": 2, "disagree": 0, "too_close_to_tell": 1}, "on_each_pair's_order": {"agree": 2, "disagree": 0, "too_close_to_tell": 1}, "mean_difference": 2.6, "mean_absolute_difference_as_percent_of_the_mean_size": 61.9, "mean_absolute_difference_in_changes_between_members_as_percent_of_their_mean_size": 53.1}, "r²SCAN-D4 against ωB97M-V": {"on_each_member's_sign": {"agree": 2, "disagree": 0, "too_close_to_tell": 1}, "on_each_pair's_order": {"agree": 2, "disagree": 0, "too_close_to_tell": 1}, "mean_difference": 1.37, "mean_absolute_difference_as_percent_of_the_mean_size": 35.7, "mean_absolute_difference_in_changes_between_members_as_percent_of_their_mean_size": 34.6}, "LC-ωPBE-D3(BJ) against ωB97M-V": {"on_each_member's_sign": {"agree": 2, "disagree": 0, "too_close_to_tell": 1}, "on_each_pair's_order": {"agree": 2, "disagree": 0, "too_close_to_tell": 1}, "mean_difference": 2.1, "mean_absolute_difference_as_percent_of_the_mean_size": 50.0, "mean_absolute_difference_in_changes_between_members_as_percent_of_their_mean_size": 19.8}, "CCSD(T) against ωB97M-V": {"on_each_member's_sign": {"agree": 2, "disagree": 0, "too_close_to_tell": 1}, "on_each_pair's_order": {"agree": 1, "disagree": 0, "too_close_to_tell": 2}, "mean_difference": 1.77, "mean_absolute_difference_as_percent_of_the_mean_size": 42.1, "mean_absolute_difference_in_changes_between_members_as_percent_of_their_mean_size": 27.2}, "ωB97M-V in C-PCM against ωB97M-V": {"on_each_member's_sign": {"agree": 2, "disagree": 0, "too_close_to_tell": 1}, "on_each_pair's_order": {"agree": 2, "disagree": 0, "too_close_to_tell": 1}, "mean_difference": 2.13, "mean_absolute_difference_as_percent_of_the_mean_size": 50.8, "mean_absolute_difference_in_changes_between_members_as_percent_of_their_mean_size": 19.8}}}]}